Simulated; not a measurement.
{"formula": "Cu5Sn2S7", "space_group": "Cc", "property": "orbital make-up of the electronic states", "method": {"name": "r²SCAN, with Löwdin's projections of the states", "program": "our DFT code", "known_error": "In our tests on 61 crystals, our DFT code and VASP agreed within 0.05 eV on a centre and 1 point on a share nine times in ten, but another choice of orbitals often changes a share by 10 to 60% of itself, and typically moves a centre by 0.1 eV, or by 0.3 for an early metal's d and 0.7 for a metal's p."}, "notes": ["Our DFT code projects the states on free atoms' orbitals, made orthogonal by Löwdin's method, and our own script averages over energy, so counts and shares are approximate.", "A shell's centre is the mean energy of the middle 80% of its filled states, over all its element's atoms, and its marks are the means around their 10% and 90% points. Its count includes its share of the bonds, so a formally empty shell has one too.", "Energies are from the Fermi level, and states are counted down to −12 eV, or −17 for Sn 5s, Sn 5p and S 3p. A shell may have gaps between its marks, so its centre is a mean and needn't be a level. Weight in a distant band can pull a mark far out, and the centre too.", "Densities of states are of both spins, and are converged to about 5%, except beside narrow peaks and in dips. Those at the Fermi level are averaged over about 0.1 eV, so beside a steep edge they take in its tail.", "The rest of the states lies in shells that aren't named, such as most elements' outer s, or in no orbital, as between the atoms. Most metals' empty p shells aren't projected on, so their neighbours' counts and shares take in part of that weight.", "These states are calculated without spin–orbit coupling, which would split Sn 5p."], "structure": {"cell": {"a": 16.946, "b": 6.56, "c": 9.842, "beta": 92.33}, "sites": [["Cu", "4a", 0, 0.1616, 0], ["Cu", "4a", 0.0732, 0.3243, 0.3551], ["Cu", "4a", 0.2153, 0.3343, 0.0663], ["Cu", "4a", 0.2872, 0.1664, 0.4236], ["Cu", "4a", 0.3571, 0.3329, 0.7808], ["Sn", "4a", 0.1483, 0.1573, 0.7034], ["Sn", "4a", 0.4241, 0.1663, 0.1317], ["S", "4a", 0.0354, 0.3404, 0.8082], ["S", "4a", 0.1046, 0.1868, 0.151], ["S", "4a", 0.1805, 0.343, 0.5], ["S", "4a", 0.2548, 0.166, 0.8771], ["S", "4a", 0.3147, 0.3433, 0.2304], ["S", "4a", 0.39, 0.1853, 0.5801], ["S", "4a", 0.4651, 0.3415, 0.9295]], "relaxed_in": "r²SCAN", "starting_structure": "a guess, made by putting other elements into another crystal's structure, and relaxing or resizing it with learned potentials"}, "values": {"filled_shells": {"Cu 3d": {"electrons_per_atom": 9.7, "centre_eV": -2.07, "lower_mark_eV": -4.1, "upper_mark_eV": -0.8}, "Sn 5s": {"electrons_per_atom": 1.3, "centre_eV": -8.83, "lower_mark_eV": -14.6, "upper_mark_eV": -3.9}, "Sn 5p": {"electrons_per_atom": 2.0, "centre_eV": null, "lower_mark_eV": null, "upper_mark_eV": -1.6}, "S 3p": {"electrons_per_atom": 4.8, "centre_eV": -4.06, "lower_mark_eV": -6.2, "upper_mark_eV": -0.8}}, "states_at_the_fermi_level_per_eV_per_atom": 0.38, "mean_states_per_eV_per_atom_in_ranges_from_the_fermi_level": {"−1.5 to 0 eV": 0.96, "−0.3 to 0 eV": 0.5, "0 to 0.3 eV": 0.23, "0 to 1.5 eV": 0.14}, "shares_at_the_fermi_level_percent": {"Cu 3d": 48, "S 3p": 47, "Sn 5p": 2, "the rest": 3}, "states_at_the_fermi_level_per_eV_per_atom_of_its_element": {"Cu 3d": 0.51, "Sn 5s": 0.007, "Sn 5p": 0.042, "S 3p": 0.36}}, "ground_state": {"method": "r²SCAN", "program": "our DFT code", "energy_above_hull_meV_per_atom": 11, "magnetic_order": "none"}, "notes_on_the_results": {"notes": ["Part of Sn 5p lies far down, among the s bands, which pull its lower mark down to −13.9 eV, and can pull its centre too, which comes out at −6.45 eV, so neither is given as a value.", "Within 1.5 eV of the Fermi level the density of states, per eV and atom and averaged over about 0.1 eV, is highest (1.37) at the lower end of that range. Unaveraged, it is under 0.002, as in a gap or a very light band, from about +0.38 to +0.78 eV.", "The remaining notes are on the crystal's structure and ground state.", "Another structure of this formula, a measured one (COD 7246218) in space group C2, lies 8 meV per atom below the crystal."]}, "run_times": {"this_property": ["Our DFT code, r²SCAN single point with density of states (28 atoms, 144 k-points, 847-point k-mesh for the density of states): 14 min on 16 vCPUs (Intel Xeon)."]}}